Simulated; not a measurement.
{"material": "amorphous Si₀.₅Zr₀.₅O₁.₂₂N₀.₅₂ on GaN", "family": "amorphous insulators on GaN and silicon carbide", "design": {"channel": "GaN", "host": "Zr", "guest": "Si", "share": 0.5, "nitrogen": 0.3}, "what": "one cell of amorphous Si₀.₅Zr₀.₅O₁.₂₂N₀.₅₂", "formula": "Zr21N22O51Si21", "method": "Quenched from the melt with the learned potential PET-MAD, which also gave the vibrations, and relaxed with its cell in r²SCAN (our DFT code). The gap with vibrations is from one snapshot, so its difference from the gap at rest is noisy. A gap is at Γ. It passes over one filled level for every 20 anions, and up to as many empty ones that are spread over fewer than ten atoms. The optical permittivity is from r²SCAN in VASP.", "check_against_measurements": {"summary": "Barriers for holes were compared with 18 photoemission values from three groups, mostly of simple oxides on GaN. A change of insulator within one group's values was 0.63 eV off, against 1.03 eV for predicting no change, but among the metal oxides alone it was hardly better than predicting no change. Barriers for electrons failed the same check (1.6 eV off, no better than no change), and oxynitrides, the interface's own dipole and the other properties are unchecked.", "properties": {"barrier for holes": {"bar": "missed, with an error in a change of 0.63 eV, where 0.5 was allowed and predicting no change gives 1.03", "least_change_taken_as_resolved": "0.65 eV"}}, "failed": {"barrier for electrons": "an error in a change of 1.63 eV, against a bar of 0.50 and 1.60 for predicting no change"}}, "known_limit": "Against 12 measured cases on GaN and SiC, ten of this method's conduction edges were within about 0.8 eV, as often high as low. MgO's was about 3 eV too low, and that of an oxide of Al and Ti 1.5 eV too high. So a change in the barrier for electrons between insulators was no better than predicting none.", "caveats": ["By our own rule, a cell is partly crystallised if its cations' strongest Bragg peak is over half a perfect crystal's. Glassy ones have 0.15 to 0.4 of it, and some lie between.", "The hybrid's gaps of these glasses can miss those of real films by about 2 eV either way. Silica's is 9.9 eV against a measured 8.9 (Afanas'ev and Stesmans, 2000), and MgO's barriers on GaN are 2.3 eV for holes and 0.1 for electrons, against a measured 1.2 and 2.8 (Supardan and colleagues, 2019)."], "quench_ps": 13.8, "partly_crystallised": false, "density_g_cm3": 3.826, "optical_permittivity_zz": 3.883, "gap_ev": {"r2scan": 3.736, "hse06": 4.298, "dielectric_dependent_pbe0": 5.129, "dielectric_dependent_pbe0_with_vibrations": 4.82}, "cations": {"Si": {"anions_around": 4.0, "median_bond_angstrom": 1.663}, "Zr": {"anions_around": 5.762, "median_bond_angstrom": 2.145}}, "largest_force_left_ev_angstrom": 0.034, "structure_from_learned_potential": {"lattice_angstrom": [[11.61, 0.0, 0.0], [0.0, 11.61, 0.0], [0.0, 0.0, 11.61]], "sites_fractional": [["Zr", 0.4233, 0.5893, 0.2181], ["Si", 0.7869, 0.1026, 0.1645], ["Si", 0.0934, 0.4046, 0.9538], ["Si", 0.1123, 0.2187, 0.3266], ["Zr", 0.1751, 0.1452, 0.6283], ["O", 0.5025, 0.4469, 0.5761], ["O", 0.1667, 0.163, 0.2069], ["N", 0.7244, 0.1551, 0.2876], ["Zr", 0.7732, 0.899, 0.0175], ["O", 0.7585, 0.6014, 0.2565], ["O", 0.3397, 0.4389, 0.1603], ["N", 0.9002, 0.3564, 0.4437], ["Si", 0.3117, 0.4489, 0.822], ["O", 0.2356, 0.7585, 0.6283], ["O", 0.3127, 0.397, 0.6908], ["O", 0.3028, 0.1411, 0.9991], ["O", 0.5136, 0.539, 0.3572], ["O", 0.5346, 0.6783, 0.6188], ["O", 0.2872, 0.0739, 0.7848], ["Si", 0.0094, 0.8086, 0.9128], ["O", 0.9064, 0.6143, 0.5242], ["Zr", 0.9902, 0.0963, 0.8471], ["Si", 0.9361, 0.9218, 0.3049], ["Si", 0.9205, 0.559, 0.9671], ["O", 0.5272, 0.9763, 0.221], ["O", 0.0648, 0.8307, 0.0364], ["Zr", 0.6278, 0.4389, 0.9848], ["N", 0.4757, 0.7697, 0.8557], ["O", 0.3066, 0.9683, 0.1943], ["Si", 0.4751, 0.6299, 0.9011], ["O", 0.8233, 0.7636, 0.1104], ["Zr", 0.1005, 0.8574, 0.6449], ["Zr", 0.7981, 0.8754, 0.7313], ["O", 0.1741, 0.446, 0.8492], ["O", 0.3835, 0.3705, 0.9137], ["N", 0.364, 0.5852, 0.8163], ["N", 0.4776, 0.0183, 0.8918], ["Zr", 0.3878, 0.7235, 0.6955], ["N", 0.0918, 0.3639, 0.2846], ["Zr", 0.5876, 0.2515, 0.2296], ["O", 0.5884, 0.5502, 0.844], ["Zr", 0.6439, 0.1596, 0.9146], ["N", 0.7538, 0.6921, 0.7198], ["Si", 0.7973, 0.3792, 0.5398], ["Zr", 0.8462, 0.1634, 0.4176], ["N", 0.0331, 0.2324, 0.7119], ["O", 0.4928, 0.5775, 0.0324], ["O", 0.8545, 0.9777, 0.192], ["N", 0.7679, 0.2392, 0.5777], ["Zr", 0.9067, 0.6271, 0.6978], ["Si", 0.3397, 0.9407, 0.494], ["O", 0.0961, 0.7857, 0.8054], ["O", 0.0647, 0.9291, 0.2586], ["N", 0.7911, 0.5184, 0.0286], ["O", 0.8789, 0.4159, 0.2235], ["O", 0.4576, 0.7533, 0.2028], ["Si", 0.9634, 0.6787, 0.4146], ["Zr", 0.4438, 0.07, 0.699], ["O", 0.3382, 0.817, 0.428], ["O", 0.9353, 0.8016, 0.6486], ["N", 0.9053, 0.9139, 0.8764], ["O", 0.5484, 0.2734, 0.0434], ["O", 0.6964, 0.3294, 0.8774], ["N", 0.9965, 0.2953, 0.9338], ["N", 0.8162, 0.1503, 0.808], ["Zr", 0.3548, 0.2173, 0.4307], ["O", 0.5461, 0.3146, 0.3899], ["O", 0.4206, 0.9174, 0.6142], ["Si", 0.7402, 0.138, 0.6795], ["Zr", 0.1668, 0.4911, 0.1843], ["Si", 0.4067, 0.0381, 0.2583], ["N", 0.2567, 0.6164, 0.275], ["O", 0.9256, 0.691, 0.9123], ["N", 0.1744, 0.1951, 0.4532], ["O", 0.6725, 0.9118, 0.8521], ["O", 0.7585, 0.0088, 0.6265], ["O", 0.1782, 0.344, 0.0544], ["Si", 0.5588, 0.4421, 0.4441], ["Zr", 0.6413, 0.5684, 0.675], ["Si", 0.5581, 0.8461, 0.1817], ["Zr", 0.1587, 0.9625, 0.1109], ["O", 0.0798, 0.7431, 0.4644], ["N", 0.6006, 0.8455, 0.043], ["O", 0.0706, 0.0128, 0.7164], ["O", 0.3262, 0.5865, 0.5613], ["O", 0.2112, 0.9733, 0.5496], ["N", 0.3923, 0.0392, 0.4038], ["N", 0.8912, 0.7787, 0.3331], ["O", 0.9017, 0.9987, 0.4168], ["O", 0.006, 0.5639, 0.3373], ["O", 0.6057, 0.1432, 0.7292], ["N", 0.0433, 0.517, 0.0394], ["Si", 0.3586, 0.4516, 0.5722], ["Si", 0.7832, 0.7384, 0.2406], ["Si", 0.3295, 0.0328, 0.9154], ["Zr", 0.3567, 0.282, 0.0697], ["N", 0.3599, 0.1805, 0.6007], ["O", 0.9779, 0.1785, 0.3039], ["O", 0.3257, 0.3924, 0.4541], ["O", 0.6528, 0.4188, 0.1729], ["N", 0.4218, 0.1871, 0.2293], ["N", 0.7062, 0.0675, 0.0478], ["O", 0.2584, 0.9272, 0.9636], ["Si", 0.7762, 0.4922, 0.1719], ["Si", 0.9653, 0.4248, 0.335], ["O", 0.8621, 0.2055, 0.11], ["O", 0.6663, 0.8096, 0.2654], ["Si", 0.5435, 0.8842, 0.9151], ["Zr", 0.2427, 0.6831, 0.4377], ["Zr", 0.9006, 0.3223, 0.7812], ["Zr", 0.0278, 0.2285, 0.1054], ["O", 0.6906, 0.4655, 0.4921], ["O", 0.0549, 0.0792, 0.0159], ["O", 0.816, 0.4538, 0.6614], ["O", 0.9306, 0.4995, 0.8349]]}, "structure_after_r2scan": {"lattice_angstrom": [[11.827, 0.025, -0.022], [0.025, 11.759, 0.26], [-0.022, 0.26, 11.333]], "sites_fractional": [["Zr", 0.4219, 0.5853, 0.214], ["Si", 0.7865, 0.1015, 0.1613], ["Si", 0.0872, 0.4142, 0.9535], ["Si", 0.1203, 0.2408, 0.3316], ["Zr", 0.1761, 0.1419, 0.635], ["O", 0.5015, 0.4445, 0.5772], ["O", 0.188, 0.2005, 0.2123], ["N", 0.7328, 0.1615, 0.2838], ["Zr", 0.764, 0.9018, 0.0166], ["O", 0.7626, 0.602, 0.2627], ["O", 0.3331, 0.4395, 0.1645], ["N", 0.9021, 0.3612, 0.445], ["Si", 0.3048, 0.4505, 0.8241], ["O", 0.2316, 0.7534, 0.6299], ["O", 0.3109, 0.3987, 0.6922], ["O", 0.3139, 0.1381, 0.9963], ["O", 0.516, 0.5329, 0.3521], ["O", 0.5292, 0.6756, 0.6102], ["O", 0.2875, 0.0663, 0.7821], ["Si", 0.0043, 0.8068, 0.9129], ["O", 0.9084, 0.6117, 0.5216], ["Zr", 0.9871, 0.088, 0.8407], ["Si", 0.9304, 0.924, 0.305], ["Si", 0.9184, 0.5612, 0.9673], ["O", 0.5167, 0.968, 0.2238], ["O", 0.0598, 0.8187, 0.0407], ["Zr", 0.637, 0.4416, 0.9862], ["N", 0.4769, 0.7623, 0.853], ["O", 0.295, 0.9793, 0.2034], ["Si", 0.4755, 0.6228, 0.8989], ["O", 0.8188, 0.7653, 0.1082], ["Zr", 0.1001, 0.8546, 0.644], ["Zr", 0.7964, 0.8669, 0.7278], ["O", 0.1677, 0.455, 0.8451], ["O", 0.3661, 0.3681, 0.9233], ["N", 0.3629, 0.5827, 0.818], ["N", 0.4746, 0.008, 0.8861], ["Zr", 0.3866, 0.722, 0.6902], ["N", 0.0985, 0.3848, 0.304], ["Zr", 0.5894, 0.2508, 0.2276], ["O", 0.5845, 0.5447, 0.8388], ["Zr", 0.6477, 0.1727, 0.9137], ["N", 0.7496, 0.6878, 0.7099], ["Si", 0.7974, 0.3776, 0.5389], ["Zr", 0.8559, 0.1708, 0.4139], ["N", 0.032, 0.2245, 0.7203], ["O", 0.4979, 0.5707, 0.0346], ["O", 0.8451, 0.9738, 0.1921], ["N", 0.7709, 0.2363, 0.5719], ["Zr", 0.9016, 0.6232, 0.6964], ["Si", 0.3367, 0.9388, 0.497], ["O", 0.0999, 0.7975, 0.8123], ["O", 0.0566, 0.9344, 0.256], ["N", 0.7904, 0.527, 0.03], ["O", 0.8848, 0.4208, 0.2224], ["O", 0.4568, 0.7481, 0.2042], ["Si", 0.9643, 0.682, 0.4119], ["Zr", 0.4491, 0.0639, 0.6972], ["O", 0.3352, 0.8201, 0.4285], ["O", 0.9369, 0.7953, 0.6535], ["N", 0.9001, 0.9104, 0.8763], ["O", 0.5619, 0.2808, 0.0401], ["O", 0.7119, 0.3367, 0.8783], ["N", 0.9953, 0.3031, 0.9397], ["N", 0.8163, 0.1523, 0.811], ["Zr", 0.3554, 0.2173, 0.4333], ["O", 0.5479, 0.3093, 0.392], ["O", 0.4162, 0.9122, 0.6201], ["Si", 0.7425, 0.1363, 0.6796], ["Zr", 0.1673, 0.4992, 0.1845], ["Si", 0.4039, 0.0381, 0.2611], ["N", 0.258, 0.622, 0.2711], ["O", 0.926, 0.6897, 0.9002], ["N", 0.1792, 0.2007, 0.4599], ["O", 0.6694, 0.9003, 0.8449], ["O", 0.7628, 0.0099, 0.6295], ["O", 0.1688, 0.3501, 0.0569], ["Si", 0.5582, 0.4345, 0.4435], ["Zr", 0.6382, 0.5685, 0.6648], ["Si", 0.5536, 0.8421, 0.1854], ["Zr", 0.1586, 0.942, 0.1085], ["O", 0.0786, 0.744, 0.4607], ["N", 0.5979, 0.8468, 0.0443], ["O", 0.0645, 0.0098, 0.7086], ["O", 0.3261, 0.5853, 0.5555], ["O", 0.2118, 0.9724, 0.5516], ["N", 0.394, 0.0407, 0.4104], ["N", 0.8865, 0.7836, 0.3351], ["O", 0.9043, 0.0056, 0.414], ["O", 0.002, 0.575, 0.3293], ["O", 0.6094, 0.1423, 0.729], ["N", 0.0414, 0.524, 0.0377], ["Si", 0.3597, 0.4516, 0.5699], ["Si", 0.7805, 0.739, 0.2431], ["Si", 0.3328, 0.0285, 0.9164], ["Zr", 0.3339, 0.2773, 0.0817], ["N", 0.3615, 0.1807, 0.6059], ["O", 0.9932, 0.1919, 0.2999], ["O", 0.333, 0.392, 0.4505], ["O", 0.661, 0.4189, 0.1789], ["N", 0.4277, 0.1844, 0.2274], ["N", 0.7006, 0.0702, 0.0474], ["O", 0.2643, 0.9217, 0.9694], ["Si", 0.7785, 0.496, 0.1771], ["Si", 0.9681, 0.4356, 0.3369], ["O", 0.8751, 0.1878, 0.1007], ["O", 0.6636, 0.8055, 0.2686], ["Si", 0.5417, 0.8764, 0.9099], ["Zr", 0.2404, 0.6876, 0.4336], ["Zr", 0.8987, 0.3208, 0.7871], ["Zr", 0.0372, 0.2162, 0.1001], ["O", 0.6878, 0.4598, 0.4913], ["O", 0.0695, 0.0721, 0.0126], ["O", 0.8164, 0.4479, 0.6613], ["O", 0.9253, 0.4974, 0.8375]]}, "run_times": ["r²SCAN and HSE06 on the channel's crystal in our DFT code (4 atoms): 11 s on 16 vCPUs (Intel Xeon).", "melt, quench and vibrations of the glass with PET-MAD, 6 runs (115 atoms): 1,240 to 1,887 s each on 4 vCPUs (Intel Xeon).", "r²SCAN relaxation of the glass in our DFT code, 6 runs (115 atoms): 171 to 528 s each on 16 vCPUs (AMD EPYC, Intel Xeon).", "levels of the glass in our DFT code, once with HSE06 and twice with dielectric-dependent PBE0, 6 runs (115 atoms): 303 to 547 s each on 16 vCPUs (Intel Xeon).", "melt and quench of the insulator on the channel with PET-MAD, 10 runs (291 atoms): 692 to 2,267 s each on 16 vCPUs (AMD EPYC, Intel Xeon).", "r²SCAN relaxation of the stack in our DFT code, 10 runs (381 atoms): 394 to 771 s each on 16 vCPUs (AMD EPYC, Intel Xeon)."]}